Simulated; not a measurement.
{"series": "Exchange of SiH3 in Si(SiH3)4 with a co-reactant, in the gas", "what_changes": "the co-reactant", "about": "These values are gathered from the members' own records, and the series may have further members that aren't given here. A pair of members is compared in the methods that have both. The methods disagree on it if two put it in opposite orders, each by more than any stated margin, and it's otherwise too close to tell if one is within that margin. Signs are counted likewise. A percentage is null where the mean size is within the margin. Agreement between methods doesn't show that they're right.", "quantities": [{"quantity": "the reaction's enthalpy at 298 K, in kJ/mol", "methods_and_checks": ["Single points, in Gaussian bases, on PBE0-D3(BJ) structures, with shared vibrational and spin–orbit terms. CCSD(T) is in a triple-zeta basis, with MP2's correction to quadruple zeta. A member may never have been made. The check that follows covers only the members that are marked as within it. On 30 measured exchange enthalpies (nearly all the mean, per ligand, of replacing all of a centre's halides, methyls or hydrides with HF or water), ωB97M-V is off by a mean of 5 kJ/mol (11%), and passes the marks that were set beforehand."], "members": [{"member": "HF, which leaves F on the centre and gives H–SiH3", "ωB97M-V": -89.5, "PBE0-D3(BJ)": -65.4, "r²SCAN-D4": -83.1, "ωB97M(2)": -86.8, "CCSD(T)": -83.2}, {"member": "NH3, which leaves NH2 on the centre and gives H–SiH3", "ωB97M-V": -16.5, "PBE0-D3(BJ)": 1.0, "r²SCAN-D4": -7.3, "ωB97M(2)": -15.1, "CCSD(T)": -12.2}, {"member": "H2O, which leaves OH on the centre and gives H–SiH3", "ωB97M-V": -49.3, "PBE0-D3(BJ)": -28.6, "r²SCAN-D4": -42.5, "ωB97M(2)": -47.9, "CCSD(T)": -44.7}], "agreement": {"margin": 4.0, "all methods": {"on_each_member's_sign": {"agree": 2, "disagree": 0, "too_close_to_tell": 1}, "on_each_pair's_order": {"agree": 3, "disagree": 0}}, "PBE0-D3(BJ) against ωB97M-V": {"on_each_member's_sign": {"agree": 2, "disagree": 0, "too_close_to_tell": 1}, "on_each_pair's_order": {"agree": 3, "disagree": 0}, "mean_difference": 20.8, "mean_absolute_difference_as_percent_of_the_mean_size": 40.1, "mean_absolute_difference_in_changes_between_members_as_percent_of_their_mean_size": 9.0}, "r²SCAN-D4 against ωB97M-V": {"on_each_member's_sign": {"agree": 3, "disagree": 0}, "on_each_pair's_order": {"agree": 3, "disagree": 0}, "mean_difference": 7.47, "mean_absolute_difference_as_percent_of_the_mean_size": 14.4, "mean_absolute_difference_in_changes_between_members_as_percent_of_their_mean_size": 3.8}, "ωB97M(2) against ωB97M-V": {"on_each_member's_sign": {"agree": 3, "disagree": 0}, "on_each_pair's_order": {"agree": 3, "disagree": 0}, "mean_difference": 1.83, "mean_absolute_difference_as_percent_of_the_mean_size": 3.5, "mean_absolute_difference_in_changes_between_members_as_percent_of_their_mean_size": 1.8}, "CCSD(T) against ωB97M-V": {"on_each_member's_sign": {"agree": 3, "disagree": 0}, "on_each_pair's_order": {"agree": 3, "disagree": 0}, "mean_difference": 5.07, "mean_absolute_difference_as_percent_of_the_mean_size": 9.8, "mean_absolute_difference_in_changes_between_members_as_percent_of_their_mean_size": 2.7}}}, {"quantity": "the saddle point's enthalpy over the separate reactants at 298 K, in kJ/mol", "methods_and_checks": ["Single points, in Gaussian bases, on PBE0-D3(BJ) structures, with shared vibrational and spin–orbit terms. CCSD(T) is in a triple-zeta basis, with MP2's correction to quadruple zeta. A member may never have been made. The check that follows covers only the members that are marked as within it. A check on 9 measured activation energies (of β-hydride elimination from alkyls of B, Al and Ga, and of the decay of SiH4, Si2H6 and GeH4) missed its marks, as only 5 gave a saddle in PBE0. With ωB97M-V added for such saddles, 9 of the same cases give one, and ωB97M-V is off by a mean of 10 kJ/mol (6.3%), and most on Si2H6, whose saddle lies under its products. Its changes between like molecules are 83% off, and too few are clear for a verdict. Any complex of the two reactants isn't calculated here. Where a Lewis acid meets a base such as NH3 or H2O, the barrier from their complex can be higher by 100 kJ/mol or more."], "members": [{"member": "HF, which leaves F on the centre and gives H–SiH3", "ωB97M-V": 159.8, "PBE0-D3(BJ)": 157.9, "r²SCAN-D4": 144.4, "ωB97M(2)": 169.9, "CCSD(T)": 178.8}, {"member": "NH3, which leaves NH2 on the centre and gives H–SiH3", "ωB97M-V": 162.5, "PBE0-D3(BJ)": 151.5, "r²SCAN-D4": 156.6, "ωB97M(2)": 172.1, "CCSD(T)": 174.8}, {"member": "H2O, which leaves OH on the centre and gives H–SiH3", "ωB97M-V": 174.4, "PBE0-D3(BJ)": 168.3, "r²SCAN-D4": 164.5, "ωB97M(2)": 185.6, "CCSD(T)": 189.3}], "agreement": {"margin": 4.0, "all methods": {"on_each_member's_sign": {"agree": 3, "disagree": 0}, "on_each_pair's_order": {"agree": 2, "disagree": 1}}, "PBE0-D3(BJ) against ωB97M-V": {"on_each_member's_sign": {"agree": 3, "disagree": 0}, "on_each_pair's_order": {"agree": 2, "disagree": 0, "too_close_to_tell": 1}, "mean_difference": -6.33, "mean_absolute_difference_as_percent_of_the_mean_size": 3.8, "mean_absolute_difference_in_changes_between_members_as_percent_of_their_mean_size": 62.3}, "r²SCAN-D4 against ωB97M-V": {"on_each_member's_sign": {"agree": 3, "disagree": 0}, "on_each_pair's_order": {"agree": 2, "disagree": 0, "too_close_to_tell": 1}, "mean_difference": -10.4, "mean_absolute_difference_as_percent_of_the_mean_size": 6.3, "mean_absolute_difference_in_changes_between_members_as_percent_of_their_mean_size": 65.1}, "ωB97M(2) against ωB97M-V": {"on_each_member's_sign": {"agree": 3, "disagree": 0}, "on_each_pair's_order": {"agree": 2, "disagree": 0, "too_close_to_tell": 1}, "mean_difference": 10.3, "mean_absolute_difference_as_percent_of_the_mean_size": 6.2, "mean_absolute_difference_in_changes_between_members_as_percent_of_their_mean_size": 11.0}, "CCSD(T) against ωB97M-V": {"on_each_member's_sign": {"agree": 3, "disagree": 0}, "on_each_pair's_order": {"agree": 2, "disagree": 0, "too_close_to_tell": 1}, "mean_difference": 15.4, "mean_absolute_difference_as_percent_of_the_mean_size": 9.3, "mean_absolute_difference_in_changes_between_members_as_percent_of_their_mean_size": 45.9}}}]}